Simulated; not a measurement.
{"material": "amorphous Ta₄₁Si₂₈Hf₂₁Al₁₀ oxide", "family": "amorphous high-κ oxides", "design": {"base": "Ta", "second": "Al", "second_percent": 10, "third": "Si", "third_percent": 28, "fourth": "Hf", "fourth_percent": 21, "nitrogen": 0}, "nominal_atomic_percent": {"Al": 3.17, "Hf": 6.66, "O": 68.3, "Si": 8.87, "Ta": 13.0}, "method": "One cell of this glass, which learned potentials quenched from the melt and DFT then relaxed. One cell's values scatter about the glass's. Springs kept the hot anions from pairing. So fast a quench leaves more disorder than a real glass has, and the composition may really crystallise or unmix. VASP then calculated the cells in r²SCAN+rVV10 at one k-point, without spin. A cell counts as relaxed if no force is over 0.15 eV/Å. A learned potential proposes how the ions follow a strain or a field, and directions in which it slides are pinned. That can leave one cell's modulus a fifth too high. The moduli are Voigt's averages, an upper bound. Neighbours are counted within 1.32 times the cation's usual distance to its three nearest anions, and their means are over the cations. The mean bond length averages each kind of bond's median. The formation energy is from the elements' crystals and molecules, whose runs had their own cutoff and k-meshes, with no correction. The electrons' responses are plain r²SCAN's. The spectrum is of independent electrons on a finer mesh, with the empty bands raised by HSE06's shift. Tauc's line is fitted where α is 30,000 to 200,000 per cm, and no gap is given where it ends well below the cells' lowest transitions. The index is at 633 nm, from ε∞ in a finite field, with that spectrum's dispersion.", "check_against_measurements": {"summary": "Against measurements on dense films and bulk glasses of oxides and oxynitrides, this method's mean error, and its root-mean-square error in a change, were: density 1% low and 5% (45 cases); Young's modulus 18% low and 21% (29 cases); index 1% high and 3% (34 cases); dielectric constant κ 3% low and 37% (76 cases); Tauc gap 13% low and 23% (31 cases, and 1 with no value). Over amorphous materials of all sorts, they were 1% high and 2% for 50 bond lengths, and 1% high and 13% for 53 coordination numbers. No formation energy or thermal conductivity was compared.", "properties": {"density": {"bar": "met", "least_change_taken_as_resolved": "12%"}, "Young's modulus": {"bar": "missed, with an error in a change of 21% (23% among films), against a bar of 11% and 64% for predicting no change", "least_change_taken_as_resolved": "26%"}, "refractive index": {"bar": "missed, with an error in a change of 4.1% among films, against a bar of 3.5% and 19% for predicting no change", "least_change_taken_as_resolved": "7%"}, "dielectric constant κ": {"bar": "missed, with an error in a change of 37% (45% among films), against a bar of 15% and 90% for predicting no change", "least_change_taken_as_resolved": "57%"}, "Tauc gap": {"bar": "missed, with an error in a change of 23%, against a bar of 9% and 39% for predicting no change", "least_change_taken_as_resolved": "26%"}, "mean bond length": {"bar": "missed, with an error in a change of 2.7% among films, against a bar of 2% and 22% for predicting no change", "least_change_taken_as_resolved": "4%"}, "mean coordination number": {"bar": "missed, with an error in a change of 13% (15% among films), against a bar of 10% and 69% for predicting no change", "least_change_taken_as_resolved": "17%"}}}, "atoms_in_the_cell": {"Al": 3, "Hf": 6, "O": 67, "Si": 9, "Ta": 13}, "density_g_per_cm3": 5.893, "youngs_modulus_gpa": 68.619, "mean_coordination": 4.935, "mean_bond_length_angstrom": 1.886, "formation_energy_ev_per_atom": -3.119, "static_dielectric_constant": 9.724, "refractive_index": 1.843, "tauc_gap_ev": 5.007, "bulk_modulus_gpa": 49.266, "shear_modulus_gpa": 27.061, "electronic_dielectric_constant": 3.299, "hse06_gap_between_levels_at_gamma_ev": 4.836, "failures": [], "structure_from_the_learned_potential": {"cubic_cell_side_angstrom": 11.151, "positions_angstrom": {"Al": [[7.603, 1.475, 0.644], [4.853, 10.8, 0.889], [1.587, 2.509, 10.751]], "Hf": [[4.684, 1.286, 4.012], [5.33, 6.04, 5.061], [9.838, 3.154, 9.573], [1.514, 7.675, 10.07], [9.538, 8.851, 8.068], [11.018, 10.921, 11.112]], "O": [[10.998, 4.318, 6.234], [8.333, 9.233, 2.388], [8.102, 7.908, 4.489], [2.762, 8.574, 8.544], [0.063, 10.999, 2.041], [10.359, 5.151, 8.75], [9.933, 9.208, 0.261], [8.182, 1.877, 10.139], [9.321, 7.403, 6.724], [8.172, 3.661, 8.475], [6.805, 6.488, 6.216], [0.401, 6.564, 0.193], [1.678, 2.077, 3.278], [11.008, 1.777, 10.597], [1.998, 10.071, 3.622], [8.849, 0.206, 0.801], [1.636, 0.467, 8.468], [8.742, 2.245, 5.655], [10.381, 10.592, 9.16], [3.315, 2.698, 10.424], [9.717, 4.428, 11.123], [8.31, 10.641, 4.577], [6.2, 5.167, 3.443], [2.564, 4.694, 3.525], [6.991, 1.412, 7.707], [7.757, 8.477, 8.838], [4.392, 4.947, 9.367], [1.116, 3.613, 9.315], [3.238, 6.357, 5.463], [4.746, 2.827, 2.696], [4.934, 7.748, 3.929], [6.395, 1.355, 4.835], [3.589, 2.006, 5.432], [9.174, 10.855, 7.048], [8.286, 6.836, 10.804], [0.176, 9.418, 7.013], [2.343, 3.985, 6.739], [7.215, 9.211, 0.097], [6.482, 10.166, 6.485], [1.065, 7.479, 5.395], [3.199, 6.842, 10.731], [6.177, 0.658, 1.095], [4.712, 9.158, 1.587], [1.701, 6.402, 8.043], [10.703, 7.686, 9.223], [10.443, 3.278, 3.51], [4.183, 2.71, 7.91], [2.487, 9.401, 5.959], [1.525, 9.64, 10.477], [7.363, 3.086, 1.458], [5.754, 7.184, 10.168], [8.742, 5.363, 5.002], [2.524, 7.702, 2.832], [10.545, 2.151, 7.862], [0.401, 0.392, 5.641], [5.885, 2.823, 9.783], [10.395, 9.146, 4.156], [4.575, 10.321, 4.769], [4.172, 10.613, 7.578], [0.302, 5.67, 3.17], [4.847, 4.291, 5.855], [1.87, 0.871, 0.536], [3.809, 0.137, 2.405], [4.114, 10.785, 10.448], [4.571, 8.203, 6.599], [1.249, 3.634, 0.995], [5.109, 5.207, 0.698]], "Si": [[8.772, 9.261, 3.916], [8.282, 6.82, 5.671], [4.926, 9.808, 6.356], [7.194, 7.926, 10.237], [4.375, 3.3, 9.407], [8.551, 9.741, 0.892], [7.207, 2.456, 8.913], [3.783, 3.25, 6.448], [4.603, 6.082, 10.53]], "Ta": [[2.983, 10.438, 9.051], [9.996, 6.134, 10.423], [10.982, 0.403, 7.581], [0.946, 4.658, 7.806], [9.638, 3.738, 5.129], [1.018, 3.845, 2.761], [0.686, 9.752, 5.192], [3.914, 9.089, 3.229], [1.748, 0.464, 2.365], [7.617, 0.524, 6.078], [2.657, 7.724, 6.732], [1.815, 6.444, 3.955], [5.892, 4.07, 1.993]]}}, "structure_relaxed_by_dft": {"cubic_cell_side_angstrom": 11.081, "positions_angstrom": {"Al": [[7.587, 1.482, 0.69], [4.895, 10.678, 0.892], [1.576, 2.502, 10.694]], "Hf": [[4.65, 1.253, 3.956], [5.302, 5.979, 5.096], [9.772, 3.155, 9.522], [1.499, 7.613, 9.982], [9.479, 8.873, 8.022], [10.947, 10.86, 11.021]], "O": [[10.946, 4.376, 6.101], [8.304, 9.138, 2.346], [7.954, 7.934, 4.504], [2.778, 8.526, 8.501], [0.076, 10.823, 2.016], [10.262, 5.134, 8.678], [9.832, 9.13, 0.167], [8.139, 1.862, 10.097], [9.288, 7.436, 6.662], [8.114, 3.627, 8.404], [6.771, 6.437, 6.27], [0.373, 6.543, 0.194], [1.629, 2.02, 3.26], [10.927, 1.777, 10.533], [2.0, 9.97, 3.601], [8.83, 0.209, 0.807], [1.665, 0.516, 8.406], [8.663, 2.272, 5.678], [10.327, 10.597, 9.071], [3.302, 2.671, 10.399], [9.63, 4.425, 11.056], [8.281, 10.644, 4.49], [6.156, 5.12, 3.471], [2.496, 4.607, 3.556], [6.927, 1.361, 7.687], [7.69, 8.481, 8.758], [4.354, 4.915, 9.287], [1.115, 3.635, 9.317], [3.206, 6.273, 5.447], [4.683, 2.809, 2.659], [4.901, 7.653, 3.932], [6.347, 1.385, 4.798], [3.55, 1.929, 5.393], [9.165, 10.84, 6.97], [8.161, 6.81, 10.727], [0.242, 9.396, 7.014], [2.31, 3.898, 6.713], [7.114, 9.204, 0.078], [6.492, 10.075, 6.417], [1.052, 7.427, 5.395], [3.146, 6.773, 10.704], [6.186, 0.636, 1.193], [4.722, 9.041, 1.576], [1.69, 6.337, 8.013], [10.631, 7.652, 9.139], [10.291, 3.239, 3.455], [4.157, 2.63, 7.884], [2.514, 9.312, 5.895], [1.525, 9.589, 10.38], [7.357, 3.074, 1.503], [5.655, 7.184, 10.047], [8.67, 5.406, 4.934], [2.506, 7.605, 2.793], [10.598, 2.265, 7.765], [0.433, 0.402, 5.577], [5.854, 2.811, 9.764], [10.318, 9.055, 4.153], [4.575, 10.228, 4.72], [4.169, 10.536, 7.519], [0.262, 5.641, 3.122], [4.823, 4.212, 5.848], [1.845, 0.848, 0.498], [3.786, 0.089, 2.352], [4.166, 10.702, 10.386], [4.576, 8.114, 6.568], [1.231, 3.621, 0.984], [5.103, 5.198, 0.688]], "Si": [[8.704, 9.224, 3.884], [8.207, 6.83, 5.659], [4.932, 9.719, 6.311], [7.096, 7.915, 10.14], [4.345, 3.268, 9.363], [8.485, 9.679, 0.86], [7.153, 2.425, 8.871], [3.748, 3.167, 6.42], [4.559, 6.046, 10.458]], "Ta": [[2.994, 10.39, 9.012], [9.895, 6.142, 10.345], [10.976, 0.479, 7.495], [0.905, 4.596, 7.749], [9.531, 3.763, 5.079], [0.951, 3.792, 2.745], [0.699, 9.662, 5.167], [3.889, 8.985, 3.207], [1.744, 0.423, 2.329], [7.581, 0.553, 6.023], [2.658, 7.646, 6.712], [1.774, 6.372, 3.943], [5.861, 4.052, 1.994]]}}, "run_times": ["melt and quench on the learned potential PET-MAD-S 1.6 (with VASP's single points, to correct its pressure), 6 runs (98 to 104 atoms): 6,604 to 12,057 s each on 4 vCPUs (AMD EPYC).", "r²SCAN+rVV10 relaxation in VASP, 6 runs (98 to 104 atoms): 623 to 3,307 s each on 16 vCPUs (AMD EPYC).", "r²SCAN response to a field in VASP, 4 runs (98 to 101 atoms): 1,884 to 3,400 s each on 16 vCPUs (AMD EPYC).", "r²SCAN+rVV10 force constants in VASP, 4 runs (98 to 101 atoms): 447 to 1,230 s each on 16 vCPUs (AMD EPYC, Intel Xeon).", "r²SCAN+rVV10 elastic constants in VASP, 6 runs (98 to 104 atoms): 882 to 2,018 s each on 16 vCPUs (AMD EPYC).", "HSE06 levels in VASP, 4 runs (98 to 101 atoms): 191 to 257 s each on 16 vCPUs (AMD EPYC, Intel Xeon).", "r²SCAN optical spectrum in VASP, 4 runs (98 to 101 atoms): 577 to 1,059 s each on 16 vCPUs (AMD EPYC)."]}